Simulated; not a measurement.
{"formula": "CsK2ReO4", "space_group": "I-4", "property": "orbital make-up of the electronic states", "method": {"name": "r²SCAN, with Löwdin's projections of the states", "program": "our DFT code", "known_error": "In our tests on 61 crystals, our DFT code and VASP agreed within 0.05 eV on a centre and 1 point on a share nine times in ten, but another choice of orbitals often changes a share by 10 to 60% of itself, and typically moves a centre by 0.1 eV, or by 0.3 for an early metal's d and 0.7 for a metal's p."}, "notes": ["Our DFT code projects the states on free atoms' orbitals, made orthogonal by Löwdin's method, and our own script averages over energy, so counts and shares are approximate.", "A shell's centre is the mean energy of the middle 80% of its filled states, over all its element's atoms, and its marks are the means around their 10% and 90% points. Its count includes its share of the bonds, so a formally empty shell has one too.", "What a shell has below the lowest energy that is counted, as in the 2s bands of N, O and F, is left out, so its count can be short.", "Energies are from the valence-band top, and states are counted down to −12 eV, or −17 for Cs 5p and K 3p. A shell may have gaps between its marks, so its centre is a mean and needn't be a level. Weight in a distant band can pull a mark far out, and the centre too.", "The shares of the highest filled and the lowest empty state are means over any states that are degenerate with them. Those within 0.3 eV can differ, since a flatter band nearby can outweigh that state.", "The rest of the states lies in shells that aren't named, such as most elements' outer s, or in no orbital, as between the atoms. Most metals' empty p shells aren't projected on, so their neighbours' counts and shares take in part of that weight.", "The empty d shell of Cs isn't projected on, so the other atoms' shares take in part of that weight.", "These states are calculated without spin–orbit coupling, which would split Cs 5p and Re 5d.", "The remaining notes are on the crystal's structure and ground state.", "The gap in r²SCAN is typically 20 to 30% too narrow, by our tests."], "values": {"filled_shells": {"Cs 5p": {"electrons_per_atom": 5.9, "centre_eV": -7.99, "lower_mark_eV": -8.2, "upper_mark_eV": -6.8}, "K 3p": {"electrons_per_atom": 6.0, "centre_eV": -13.64, "lower_mark_eV": -14.1, "upper_mark_eV": -13.3}, "Re 5d": {"electrons_per_atom": 4.3, "centre_eV": -4.11, "lower_mark_eV": -5.7, "upper_mark_eV": -0.1}, "O 2p": {"electrons_per_atom": 4.9, "centre_eV": -3.26, "lower_mark_eV": -5.5, "upper_mark_eV": -1.6}}, "shares_within_0.3_eV_of_the_valence_band_top_percent": {"Re 5d": 44, "O 2p": 29, "the rest": 27}, "shares_within_0.3_eV_of_the_conduction_band_bottom_percent": {"Re 5d": 56, "O 2p": 34, "the rest": 10}, "shares_of_the_highest_filled_state_percent": {"Re 5d": 46, "O 2p": 28, "the rest": 25}, "shares_of_the_lowest_empty_state_percent": {"Re 5d": 56, "O 2p": 31, "the rest": 13}}, "structure": {"cell": {"a": 6.317, "c": 8.345}, "sites": [["Cs", "2a", 0, 0, 0], ["K", "2b", 0, 0, 0.5], ["K", "2c", 0, 0.5, 0.25], ["Re", "2d", 0, 0.5, 0.75], ["O", "8g", 0.1766, 0.2821, 0.7004]], "relaxed_in": "r²SCAN", "starting_structure": "a calculated one from the Alexandria database"}, "ground_state": {"method": "r²SCAN", "program": "our DFT code", "energy_above_hull_meV_per_atom": 28, "magnetic_order": "none"}, "notes_on_the_results": {"notes": ["The highest energy at which Cs 5p holds most of the states is −7.73 eV, and the next band begins 1.80 eV above that. The highest energy at which K 3p holds most of the states is −13.23 eV, and the next band begins 5.00 eV above that."]}, "run_times": {"this_property": ["Our DFT code, r²SCAN single point with density of states (8 atoms, 6×6×6 k-mesh, 13×13×13 k-mesh for the density of states): 70 s on 16 vCPUs (Intel Xeon)."]}}